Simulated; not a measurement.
{"title": "On amorphous SiO₂ with 1.4 free OH per nm², one Si atom takes 3 OiPr", "sort": "removal by an acid", "process": "A model of a step in thermal atomic layer etching. Materials and reagents are varied systematically, so this pair needn't be a known or workable etch.", "surface": "amorphous SiO₂ with 1.4 free OH per nm². The reacting atom is one of the top Si atoms, chosen for its low coordination. It starts with 4 O as neighbours.", "notation": "Each energy is that of its equation's right side less the left, so it's negative where energy is released. What isn't in square brackets is a gas. OiPr is isopropoxide.", "series": [{"series": "On oxides, a metal atom takes 3 OiPr", "what_changes": "the surface", "here": "amorphous SiO₂ with 1.4 free OH per nm²"}, {"series": "On amorphous SiO₂ with 1.4 free OH per nm², one Si atom takes 3 of an anionic ligand", "what_changes": "the ligand", "here": "OiPr"}, {"series": "On amorphous SiO₂ with 1.4 free OH per nm², one Si atom takes one OiPr after another", "what_changes": "their number", "here": 3}], "method": {"slab": "The slab was cut from a glass that the learned potential PET-MAD-S 1.6 quenched from the melt, and that r²SCAN+rVV10 relaxed to zero stress. Its lower part is held, and the cut bonds there are capped with H or OH. That potential chose which silanols to condense, and annealed the top, and r²SCAN+rVV10 then chose among several forms. For this record DFT relaxed all but the 34 held atoms of the slab's 95 (Si₂₉H₈O₅₈), in a periodic cell of 12.05 by 12.04 Å at 91° (1.45 nm²) that is 30 Å high.", "dft": "Plane-wave PAW DFT in our DFT code, with a cutoff of 570 eV (around which the plane waves fade out), the Γ point alone, Gaussian smearing of 0.02 eV and a dipole correction. Each gas is one molecule in a box, at the same cutoff. Structures were converged on r²SCAN+rVV10's own forces, to 0.03 eV/Å unless a doubt says otherwise, by our optimiser, in which a learned potential only chooses the next point. Each energy is then a single point with a search for lower electronic states, magnetic ones included. The values in HSE06-D3(BJ), rev-vdW-DF2, RPBE and ωB97M-V are such single points on r²SCAN+rVV10's structures, and not those methods' own minima or saddles. RPBE has no dispersion term, so can put a state that dispersion binds, as it does a large adsorbed molecule, far too high.", "search": "Each changed surface was searched with the potential PET-MAD-S 1.6, learned from r²SCAN without spin, with D3(BJ) added, in 528 to 576 relaxations from random starts, short hot dynamics, ligands placed anew, hops of anions and hops of protons. Only forms in which every ligand is whole and bonded to the reacting atom, and no other metal atom has moved by over 1.6 Å, were counted. None was counted in which a bridge between two other Si has opened. Those counts include a deeper search, from new starts and with more moves of anions, for the surface with 2 OiPr on its Si atom and 2 H on its O atoms and the surface with 3 OiPr on its Si atom and 3 H on its O atoms. More starts were then made from these states' forms and their relatives' (with other ligands, or more or fewer, on this slab or a like one), and most were first relaxed and ranked with a second learned potential. Such a start led DFT to the given form of [the surface with 2 OiPr on its Si atom and 2 H on its O atoms] and [the surface with 3 OiPr on its Si atom and 3 H on its O atoms]. This record's counts and times leave out that ranking, and the starts that weren't kept. Molecules' shapes and spins were searched with the learned potential OrbMol-v2. DFT relaxed the lowest one or few of each, and its own lowest is given. A lower form may exist."}, "known_errors": ["This sort missed our check against whether acetylacetone etches oxide powders continuously, a little or not at all, which tests only an order. Over 9 cases, the energy of an atom's whole removal from one flat face in r²SCAN+rVV10 put 7 of 20 like pairs (35%) in the measured order, where the mark was 75% and chance gives 50%. So these energies alone don't tell which oxides an acid etches. No other acid was tested. Split afterwards, 4 of 6 pairs of one valence were right, but only 3 of the other 14. The likely reason is that these energies lack the entropy of the gas that is used up, and so favour a metal that takes more ligands.", "A search with twice the effort and another seed led DFT to a form of one of the changed surfaces over 0.1 eV lower in 11 of 46 repeated cases (by up to 1.33 eV). Those repeats were made without any deeper search. On halides, slabs with 1.5 to 2.1 times the atoms changed 12 cases' energies by 0.076 eV on average (2.1% of their mean size), and by at most 0.22. VASP, on the same structures and where it found the same total moments, changed 26 cases' energies by 0.035 eV on average (1.3% of their mean size), and by at most 0.18. A finer k-mesh changed 24 cases' energies by 0.007 eV on average (0.2% of their mean size), and by at most 0.08.", "With two or more ligands on the atom, one search alone can miss a far lower form. ", "Molecules and crystals passed our check of the changes between like cases, against measured or tabulated enthalpies, which include the vibrations that these energies lack. r²SCAN+rVV10's mean errors, with their shares of the enthalpies' mean size, were 0.17 eV (5%) for 19 sublimations of halides, 0.10 eV (9%) for 13 gaseous dimers and adducts, 0.31 eV (33%) for 9 gas reactions that each exchange two to four F for Cl (half of it from InF₃ alone) and 0.33 eV (35%) for 4 reactions that form gaseous acetylacetonates. In the first two groups its values mostly lie above the enthalpies. On r²SCAN+rVV10's structures the four shares were 4, 8, 50 and 52% in HSE06-D3(BJ); 11, 10, 39 and 46% in rev-vdW-DF2; 43, 42, 41 and 53% in RPBE; 4, 5, 35 and 24% in ωB97M-V.", "Energies are electronic ones, extrapolated to no smearing, with no zero-point, thermal or entropy terms and no spin–orbit coupling. They hold for this slab and coverage, and the slab's size wasn't varied for this case.", "These are differences between minima. No barrier was calculated, nor any decomposition of the ligands, and each gas is the one written molecule, though some would condense or form larger ones."], "doubts": ["This is one patch of 1.5 nm² of one glass, whose sites differ from each other and from other patches'. It has strained small rings, and hollows about 5 Å deep. Its two silanols are a vicinal pair, with no hydrogen bond. One top Si is strongly flattened, and may be unusually reactive.", "The reacting Si is in a strained three-membered ring, so it's probably more reactive than most of a silica surface."], "values": [{"quantity": "energy to take up the last ligand from its acid", "definition": "[the surface with 2 OiPr on its Si atom and 2 H on its O atoms] + iPrOH → [the surface with 3 OiPr on its Si atom and 3 H on its O atoms]", "eV": {"r²SCAN+rVV10": -0.97, "HSE06-D3(BJ)": -0.93, "rev-vdW-DF2": -0.92, "RPBE": -0.32, "ωB97M-V": -0.98}, "agreement": "The 4 methods with dispersion agree on the sign, and span 0.06 eV, or 6% of r²SCAN+rVV10's value. RPBE, without dispersion, has the same sign as r²SCAN+rVV10."}], "notes": ["With 2 OiPr, 1 of the surface's own O has changed site. That state's energy includes this, on which the methods can differ much.", "With 3 OiPr, 1 proton lies under the surface, and no way there was calculated. So that state's energy isn't that of binding on top.", "With 3 OiPr, 1 of the surface's own O has changed site. That state's energy includes this, on which the methods can differ much.", "With 3 OiPr, the Si atom has moved 2.2 Å from its site, and is already partly removed."], "states": {"about": "All of these are r²SCAN+rVV10's, unless a key names another method. An atom's number is its place in the cell, and a bonded neighbour is any atom within about 1.3 times the sum of the covalent radii. A slab's gap and edges are those of the whole thin slab at its k-points, surface states and underside included, so they aren't the material's own. The dipole is the whole cell's, and is positive where its positive end is on top. Numbers differ from state to state. Positions are those of the reacting atom, its ligands and their bonded neighbours, or of the atoms around a vacancy, with the vacuum along +z.", "each": [{"state": "the starting surface", "formula": "Si₂₉H₈O₅₈", "bonded_neighbours_Å": {"Si79": "O94 1.62, O70 1.62, O68 1.65, O80 1.67"}, "bonds_that_tie_it_to_the_surface_Å": {"Si79": [1.62, 1.65, 1.67]}, "bader_charges_e": {"Si79": 3.34}, "gap_eV": {"r²SCAN+rVV10": 5.78, "HSE06-D3(BJ)": 6.88}, "band_edges_from_the_vacuum_eV": {"r²SCAN+rVV10": {"highest_filled": -7.85, "lowest_empty": -2.07}, "HSE06-D3(BJ)": {"highest_filled": -8.77, "lowest_empty": -1.89}}, "dipole_e_Å": -0.31, "positions_Å": "O68 11.74 6.12 13.35; O70 9.80 6.16 15.10; Si79 11.40 6.35 14.95; O80 12.15 7.78 15.38; O94 12.05 5.18 15.87"}, {"state": "the surface with 2 OiPr on its Si atom and 2 H on its O atoms", "formula": "Si₂₉C₆H₂₄O₆₀", "other_starts_relaxed_by_dft_lie_higher_by_eV": [0.24, 0.34, 0.37, 0.41], "bonded_neighbours_Å": {"Si79": "O70 1.60, O109 1.63, O68 1.63, O98 1.64", "H96": "O94 0.97", "H97": "O94 0.97"}, "bonds_that_tie_it_to_the_surface_Å": {"Si79": [1.6, 1.63]}, "ligands'_bonds_to_metal_atoms_Å": ["OiPr: O98–Si79 1.64", "OiPr: O109–Si79 1.63"], "rise_from_its_starting_place_Å": -0.02, "bader_charges_e": {"Si79": 3.34, "O98": -1.41, "O109": -1.43, "sum over the ligands": -1.63}, "gap_eV": {"r²SCAN+rVV10": 5.67, "HSE06-D3(BJ)": 6.69}, "dipole_e_Å": 0.19}, {"state": "the surface with 3 OiPr on its Si atom and 3 H on its O atoms", "formula": "Si₂₉C₉H₃₂O₆₁", "other_starts_relaxed_by_dft_lie_higher_by_eV": [0.48, 0.57, 0.91], "bonded_neighbours_Å": {"Si79": "O99 1.61, O70 1.61, O121 1.64, O110 1.67", "H96": "O94 1.02", "H97": "O94 0.97", "H98": "O68 0.96"}, "bonds_that_tie_it_to_the_surface_Å": {"Si79": [1.61]}, "ligands'_bonds_to_metal_atoms_Å": ["OiPr: O99–Si79 1.61", "OiPr: O110–Si79 1.67", "OiPr: O121–Si79 1.64"], "rise_from_its_starting_place_Å": 1.18, "bader_charges_e": {"Si79": 3.33, "O99": -1.42, "O110": -1.4, "O121": -1.41, "sum over the ligands": -2.43}, "gap_eV": {"r²SCAN+rVV10": 5.67, "HSE06-D3(BJ)": 6.71}, "band_edges_from_the_vacuum_eV": {"r²SCAN+rVV10": {"highest_filled": -6.53, "lowest_empty": -0.86}, "HSE06-D3(BJ)": {"highest_filled": -7.44, "lowest_empty": -0.73}}, "dipole_e_Å": 0.5, "positions_Å": "O68 11.36 6.08 12.67; O70 9.33 5.13 15.18; Si79 10.56 4.70 16.13; O94 10.05 0.81 15.99; H96 10.11 1.78 16.28; H97 10.93 0.40 16.02; H98 10.83 6.84 12.38; O99 11.88 4.40 15.26; C100 13.14 3.83 15.68; C101 13.06 2.31 15.72; C102 13.62 4.42 16.99; H103 13.83 4.11 14.89; H104 12.52 1.98 16.61; H105 12.55 1.94 14.82; H106 14.06 1.89 15.75; H107 12.95 4.17 17.81; H108 14.61 4.02 17.22; H109 13.70 5.51 16.92; O110 10.21 3.30 16.95; C111 9.60 3.26 18.27; C112 10.35 2.23 19.10; C113 8.12 2.96 18.16; H114 9.75 4.25 18.72; H115 11.42 2.46 19.14; H116 10.22 1.23 18.69; H117 9.97 2.22 20.12; H118 7.97 1.98 17.69; H119 7.61 3.71 17.56; H120 7.67 2.94 19.15; O121 10.85 5.93 17.17; C122 9.81 6.77 17.74; C123 9.69 8.07 16.97; C124 10.17 7.01 19.19; H125 8.85 6.23 17.68; H126 8.80 8.61 17.29; H127 10.56 8.70 17.14; H128 9.60 7.88 15.90; H129 11.14 7.51 19.25; H130 9.43 7.65 19.66; H131 10.23 6.08 19.76"}, {"state": "iPrOH", "formula": "C₃H₈O", "bonded_neighbours_Å": {"H1": "O2 0.96"}, "bader_charges_e": {"H1": 0.55, "O2": -1.11}}]}, "run_times": ["r²SCAN+rVV10 relaxation in our DFT code, with the learned potential PET-MAD choosing the steps, 10 runs (95 to 131 atoms): 56 to 222 s each on 16 vCPUs (AMD EPYC, AMD EPYC 9755, Intel Xeon).", "r²SCAN+rVV10 single point in our DFT code, with a search for lower electronic states, 10 runs (95 to 131 atoms): 61 to 140 s each on 16 vCPUs (AMD EPYC, AMD EPYC 9755, Intel Xeon, Intel Xeon 6975P-C).", "search for low forms with the learned potential PET-MAD and D3(BJ), 8 runs (95 to 131 atoms): 2,019 to 6,068 s each on 16 vCPUs (AMD EPYC).", "rev-vdW-DF2 single point in our DFT code, with a search for lower electronic states, 3 runs (95 to 131 atoms): 82 to 91 s each on 16 vCPUs (AMD EPYC, AMD EPYC 9755).", "RPBE single point in our DFT code, with a search for lower electronic states, 3 runs (95 to 131 atoms): 34 to 52 s each on 16 vCPUs (AMD EPYC, AMD EPYC 9755).", "HSE06-D3(BJ) single point in our DFT code, with a search for lower electronic states (95 atoms): 17 s on one H200.", "ωB97M-V single point in our DFT code, with a search for lower electronic states (95 atoms): 24 s on one H200.", "HSE06-D3(BJ) single point in our DFT code, with a search for lower electronic states, 2 runs (119 to 131 atoms): 18 to 21 s each on one H100.", "ωB97M-V single point in our DFT code, with a search for lower electronic states, 2 runs (119 to 131 atoms): 29 to 31 s each on one H100.", "search for a molecule's low forms with the learned potential OrbMol-v2 (12 atoms): 19 s on 8 vCPUs (AMD EPYC).", "r²SCAN+rVV10 relaxation of a molecule in our DFT code, with the learned potential OrbMol-v2 choosing the steps (12 atoms): 18 s on 16 vCPUs (AMD EPYC).", "r²SCAN+rVV10 single point of a molecule in our DFT code, with a search for lower electronic states (12 atoms): 40 s on 8 vCPUs (AMD EPYC).", "rev-vdW-DF2 single point of a molecule in our DFT code, with a search for lower electronic states (12 atoms): 24 s on 8 vCPUs (AMD EPYC).", "RPBE single point of a molecule in our DFT code, with a search for lower electronic states (12 atoms): 14 s on 8 vCPUs (AMD EPYC).", "HSE06-D3(BJ) single point of a molecule in our DFT code, with a search for lower electronic states (12 atoms): 32 s on 8 vCPUs (AMD EPYC).", "a run of our DFT code that needed more memory (12 atoms): 41 s on 8 vCPUs (AMD EPYC).", "ωB97M-V single point of a molecule in our DFT code, with a search for lower electronic states (12 atoms): 16 s on one H200."]}